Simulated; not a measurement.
{"material": "amorphous Si₀.₈Ta₀.₂O₁.₅₃N₀.₃₈ on GaSb", "family": "amorphous insulators on silicon, germanium and other cubic channels", "design": {"channel": "GaSb", "host": "Si", "guest": "Ta", "share": 0.2, "nitrogen": 0.2}, "what": "one cell of amorphous Si₀.₈Ta₀.₂O₁.₅₃N₀.₃₈", "formula": "Ta8N16O60Si32", "method": "Quenched from the melt with the learned potential PET-MAD, which also gave the vibrations, and relaxed with its cell in r²SCAN (our DFT code). The gap with vibrations is from one snapshot, so its difference from the gap at rest is noisy. A gap is at Γ. It passes over one filled level for every 20 anions, and up to as many empty ones that are spread over fewer than ten atoms. The optical permittivity is from r²SCAN in VASP.", "check_against_measurements": {"summary": "This method failed its check, against internal photoemission from one group on 12 channels and photoemission from seven groups on silicon. Between channels, a change in the insulator's conduction edge over the channel's valence edge was 0.68 eV off (root mean square), where 0.5 was allowed and predicting no change gives 0.70. A change of insulator was 0.69 eV off for electrons, against 0.64, and 0.87 for holes, against 0.92. Without silica, both were about twice as far off as predicting no change. Against internal photoemission, the conduction edges of insulators other than silica lay 0.5 eV too low on silicon, on average, and 0.5 eV too high on germanium. Barriers for holes were 0.7 eV too high on average, and Al₂O₃'s and HfO₂'s on silicon 0.9 to 2.3 eV too high. Nine of the alloy channels weren't compared, SiGe among them. The channel's gap, which the barrier for electrons subtracts, is unchecked, as are the density, the permittivity and the bonds.", "properties": {}}, "caveats": ["By our own rule, a cell is partly crystallised if its cations' strongest Bragg peak is over half a perfect crystal's. Glassy ones have 0.15 to 0.4 of it, and some lie between.", "The hybrid's gaps of these glasses can miss those of real films by about 2 eV either way. Silica's is 9.9 eV against a measured 8.9 (Afanas'ev and Stesmans, 2000)."], "quench_ps": 14.1, "partly_crystallised": false, "density_g_cm3": 3.423, "optical_permittivity_zz": 2.787, "gap_ev": {"r2scan": 3.686, "hse06": 4.671, "dielectric_dependent_pbe0": 6.403, "dielectric_dependent_pbe0_with_vibrations": 6.247}, "cations": {"Si": {"anions_around": 4.0, "median_bond_angstrom": 1.637}, "Ta": {"anions_around": 5.125, "median_bond_angstrom": 1.928}}, "largest_force_left_ev_angstrom": 0.046, "structure_from_learned_potential": {"lattice_angstrom": [[11.962, 0.0, 0.0], [0.0, 11.962, 0.0], [0.0, 0.0, 11.962]], "sites_fractional": [["N", 0.6729, 0.8588, 0.435], ["O", 0.2669, 0.2082, 0.905], ["O", 0.7277, 0.3296, 0.5622], ["O", 0.8847, 0.0103, 0.8177], ["Si", 0.3631, 0.7615, 0.7584], ["Si", 0.0968, 0.7849, 0.1139], ["Si", 0.1297, 0.2069, 0.9074], ["Si", 0.6995, 0.1957, 0.571], ["O", 0.5873, 0.9277, 0.2316], ["O", 0.8461, 0.717, 0.5249], ["O", 0.6378, 0.1136, 0.854], ["Si", 0.7971, 0.0134, 0.1436], ["O", 0.4181, 0.684, 0.6628], ["O", 0.0668, 0.5603, 0.884], ["Si", 0.3529, 0.2246, 0.8003], ["Ta", 0.8087, 0.8079, 0.8068], ["Si", 0.4564, 0.5672, 0.6151], ["O", 0.4308, 0.403, 0.1195], ["O", 0.3562, 0.892, 0.7249], ["Si", 0.3413, 0.7414, 0.1247], ["O", 0.2813, 0.6565, 0.3641], ["Si", 0.2931, 0.1238, 0.2329], ["O", 0.514, 0.9583, 0.9526], ["Si", 0.5263, 0.4285, 0.821], ["O", 0.6661, 0.7226, 0.2423], ["O", 0.0898, 0.3609, 0.6034], ["Si", 0.7694, 0.1825, 0.3463], ["O", 0.6978, 0.0254, 0.0509], ["O", 0.3741, 0.5223, 0.5195], ["O", 0.5914, 0.1965, 0.649], ["N", 0.4226, 0.106, 0.755], ["O", 0.396, 0.6197, 0.099], ["O", 0.1984, 0.0317, 0.1984], ["Si", 0.478, 0.518, 0.065], ["O", 0.2701, 0.2842, 0.7094], ["O", 0.3667, 0.8272, 0.025], ["N", 0.826, 0.5354, 0.662], ["O", 0.9136, 0.8256, 0.9228], ["O", 0.2103, 0.7152, 0.1283], ["Si", 0.4565, 0.9427, 0.2486], ["Si", 0.0081, 0.4375, 0.9034], ["Si", 0.8633, 0.0188, 0.6866], ["O", 0.4635, 0.7558, 0.8514], ["Ta", 0.9028, 0.5741, 0.0555], ["N", 0.7422, 0.6699, 0.8195], ["O", 0.2024, 0.4948, 0.7264], ["O", 0.176, 0.477, 0.4344], ["N", 0.046, 0.5904, 0.589], ["Si", 0.2977, 0.5295, 0.41], ["O", 0.079, 0.8467, 0.2352], ["Si", 0.1623, 0.3664, 0.7179], ["Si", 0.6408, 0.0022, 0.9326], ["Ta", 0.8725, 0.4102, 0.32], ["O", 0.6624, 0.4481, 0.7959], ["N", 0.2524, 0.8962, 0.3876], ["O", 0.4085, 0.0575, 0.1935], ["O", 0.7741, 0.6582, 0.0608], ["O", 0.091, 0.2251, 0.0367], ["Si", 0.6503, 0.6773, 0.1156], ["Si", 0.6846, 0.8501, 0.2871], ["O", 0.0176, 0.4317, 0.0427], ["Ta", 0.1129, 0.3312, 0.147], ["O", 0.4923, 0.4971, 0.9329], ["Si", 0.9171, 0.6435, 0.618], ["O", 0.9577, 0.7178, 0.7267], ["O", 0.5853, 0.561, 0.5661], ["N", 0.23, 0.7236, 0.7813], ["O", 0.8773, 0.9261, 0.4427], ["Ta", 0.7202, 0.484, 0.5518], ["O", 0.5265, 0.9542, 0.5984], ["N", 0.8691, 0.4875, 0.9058], ["N", 0.4488, 0.7746, 0.4625], ["Si", 0.4111, 0.9965, 0.665], ["Si", 0.5346, 0.8775, 0.4834], ["O", 0.1013, 0.877, 0.0171], ["O", 0.7932, 0.8968, 0.2197], ["Si", 0.325, 0.3893, 0.2018], ["O", 0.6742, 0.1554, 0.4429], ["N", 0.9173, 0.0263, 0.0736], ["O", 0.6935, 0.8976, 0.8677], ["O", 0.0035, 0.6858, 0.0924], ["Si", 0.7729, 0.5351, 0.8039], ["Si", 0.0721, 0.4689, 0.5205], ["Ta", 0.116, 0.6304, 0.7484], ["Si", 0.1527, 0.9431, 0.293], ["Si", 0.3266, 0.009, 0.4368], ["Si", 0.3443, 0.7777, 0.3732], ["O", 0.3259, 0.0359, 0.5663], ["O", 0.8718, 0.5072, 0.1964], ["N", 0.8011, 0.8933, 0.6522], ["O", 0.5981, 0.5524, 0.1179], ["Si", 0.5474, 0.1744, 0.7744], ["O", 0.2984, 0.1228, 0.37], ["N", 0.482, 0.291, 0.8287], ["Si", 0.7941, 0.8459, 0.5187], ["N", 0.3893, 0.815, 0.238], ["N", 0.263, 0.2586, 0.1984], ["O", 0.7672, 0.5077, 0.4079], ["O", 0.7626, 0.1057, 0.238], ["O", 0.9651, 0.437, 0.4437], ["Si", 0.4861, 0.8265, 0.9626], ["O", 0.2125, 0.4549, 0.1523], ["O", 0.5796, 0.7625, 0.0394], ["O", 0.0828, 0.0855, 0.8787], ["O", 0.4585, 0.4774, 0.7158], ["Ta", 0.9864, 0.9709, 0.9501], ["O", 0.0807, 0.0277, 0.371], ["O", 0.7537, 0.3109, 0.2977], ["Ta", 0.9609, 0.0558, 0.4631], ["O", 0.9826, 0.0429, 0.6192], ["O", 0.3567, 0.4472, 0.319], ["O", 0.9993, 0.3298, 0.2508], ["O", 0.4607, 0.9802, 0.3903], ["O", 0.7906, 0.1235, 0.6375], ["N", 0.8921, 0.1849, 0.4142], ["N", 0.0817, 0.33, 0.8375]]}, "structure_after_r2scan": {"lattice_angstrom": [[12.254, 0.198, -0.123], [0.198, 11.558, 0.067], [-0.123, 0.067, 12.097]], "sites_fractional": [["N", 0.6682, 0.8581, 0.4327], ["O", 0.2726, 0.198, 0.9011], ["O", 0.7086, 0.3427, 0.5606], ["O", 0.8895, 0.0146, 0.8089], ["Si", 0.3561, 0.7603, 0.7588], ["Si", 0.0934, 0.7817, 0.1243], ["Si", 0.1384, 0.2027, 0.9087], ["Si", 0.6929, 0.2037, 0.568], ["O", 0.5784, 0.9253, 0.2322], ["O", 0.8376, 0.7159, 0.5252], ["O", 0.6395, 0.1147, 0.8523], ["Si", 0.7847, 0.0126, 0.1416], ["O", 0.4106, 0.6885, 0.6599], ["O", 0.0695, 0.5666, 0.8737], ["Si", 0.358, 0.2238, 0.8015], ["Ta", 0.8147, 0.8115, 0.8028], ["Si", 0.468, 0.576, 0.6105], ["O", 0.4266, 0.4005, 0.1219], ["O", 0.3573, 0.8959, 0.7287], ["Si", 0.3388, 0.7449, 0.1255], ["O", 0.282, 0.651, 0.3714], ["Si", 0.2867, 0.1225, 0.2347], ["O", 0.5152, 0.953, 0.9364], ["Si", 0.5347, 0.4318, 0.8251], ["O", 0.6618, 0.7146, 0.2427], ["O", 0.0892, 0.3541, 0.608], ["Si", 0.7566, 0.1924, 0.3396], ["O", 0.6807, 0.0272, 0.0558], ["O", 0.3936, 0.515, 0.5189], ["O", 0.5913, 0.1915, 0.6459], ["N", 0.4299, 0.1057, 0.7518], ["O", 0.3959, 0.6212, 0.0959], ["O", 0.1901, 0.0318, 0.2082], ["Si", 0.4772, 0.5142, 0.0658], ["O", 0.2739, 0.2838, 0.7102], ["O", 0.3689, 0.8392, 0.0326], ["N", 0.828, 0.5302, 0.6641], ["O", 0.9212, 0.8214, 0.9179], ["O", 0.2114, 0.7177, 0.1267], ["Si", 0.4512, 0.9381, 0.2509], ["Si", 0.014, 0.4435, 0.9007], ["Si", 0.8635, 0.0263, 0.6801], ["O", 0.4465, 0.7435, 0.8601], ["Ta", 0.9016, 0.5702, 0.0632], ["N", 0.7475, 0.6733, 0.8126], ["O", 0.2028, 0.4977, 0.7192], ["O", 0.1921, 0.47, 0.4553], ["N", 0.0409, 0.5896, 0.5839], ["Si", 0.3065, 0.5202, 0.4184], ["O", 0.0807, 0.8405, 0.2469], ["Si", 0.1645, 0.3652, 0.7189], ["Si", 0.638, 0.0009, 0.9329], ["Ta", 0.8836, 0.3858, 0.3247], ["O", 0.6696, 0.4453, 0.8134], ["N", 0.2535, 0.8946, 0.3946], ["O", 0.3984, 0.0545, 0.1943], ["O", 0.7691, 0.6523, 0.0639], ["O", 0.106, 0.2242, 0.0365], ["Si", 0.6477, 0.6695, 0.1166], ["Si", 0.6783, 0.8459, 0.2859], ["O", 0.0287, 0.4388, 0.0384], ["Ta", 0.1171, 0.3355, 0.1445], ["O", 0.4922, 0.4962, 0.9353], ["Si", 0.915, 0.6401, 0.6173], ["O", 0.9548, 0.7226, 0.7196], ["O", 0.5934, 0.5825, 0.5624], ["N", 0.2242, 0.731, 0.7734], ["O", 0.8642, 0.9386, 0.4407], ["Ta", 0.7259, 0.4991, 0.5442], ["O", 0.5254, 0.9457, 0.5983], ["N", 0.8766, 0.4869, 0.9072], ["N", 0.4533, 0.7656, 0.461], ["Si", 0.4149, 0.9951, 0.6638], ["Si", 0.5331, 0.8729, 0.4817], ["O", 0.0902, 0.8811, 0.0311], ["O", 0.7824, 0.8919, 0.2183], ["Si", 0.3241, 0.3912, 0.2034], ["O", 0.6746, 0.1599, 0.4412], ["N", 0.8982, 0.0258, 0.0676], ["O", 0.7073, 0.9002, 0.8756], ["O", 0.0013, 0.6825, 0.1054], ["Si", 0.7771, 0.5316, 0.8061], ["Si", 0.0791, 0.4646, 0.521], ["Ta", 0.1145, 0.6363, 0.7405], ["Si", 0.1505, 0.9408, 0.303], ["Si", 0.3261, 0.01, 0.4387], ["Si", 0.346, 0.7716, 0.3769], ["O", 0.3306, 0.0396, 0.5655], ["O", 0.8795, 0.4888, 0.1936], ["N", 0.7973, 0.902, 0.6475], ["O", 0.5955, 0.543, 0.1198], ["Si", 0.5487, 0.1751, 0.7706], ["O", 0.2935, 0.1261, 0.3703], ["N", 0.4837, 0.2935, 0.8269], ["Si", 0.787, 0.8513, 0.5167], ["N", 0.385, 0.8101, 0.2429], ["N", 0.2641, 0.2599, 0.1949], ["O", 0.7911, 0.5046, 0.4097], ["O", 0.7559, 0.1061, 0.2385], ["O", 0.9873, 0.4289, 0.4311], ["Si", 0.4794, 0.8228, 0.9629], ["O", 0.2122, 0.4634, 0.1605], ["O", 0.5762, 0.7583, 0.0384], ["O", 0.0819, 0.083, 0.8833], ["O", 0.4817, 0.4876, 0.7143], ["Ta", 0.9792, 0.9728, 0.9521], ["O", 0.0729, 0.025, 0.3792], ["O", 0.7413, 0.3235, 0.2911], ["Ta", 0.9513, 0.0654, 0.4568], ["O", 0.9778, 0.0456, 0.609], ["O", 0.3584, 0.4378, 0.3236], ["O", 0.0084, 0.3141, 0.2438], ["O", 0.4566, 0.9783, 0.3914], ["O", 0.7962, 0.1403, 0.6294], ["N", 0.8848, 0.208, 0.3997], ["N", 0.0908, 0.3321, 0.8388]]}, "run_times": ["r²SCAN and HSE06 on the channel's crystal in our DFT code (8 atoms): 64 s on 16 vCPUs (AMD EPYC).", "melt, quench and vibrations of the glass with PET-MAD, 6 runs (116 atoms): 1,273 to 3,053 s each on 4 vCPUs (AMD EPYC, Intel Xeon).", "r²SCAN relaxation of the glass in our DFT code, 6 runs (116 atoms): 181 to 275 s each on 16 vCPUs (AMD EPYC, Intel Xeon).", "levels of the glass in our DFT code, once with HSE06 and twice with dielectric-dependent PBE0, 6 runs (116 atoms): 162 to 408 s each on 16 vCPUs (AMD EPYC, Intel Xeon).", "melt and quench of the insulator on the channel with PET-MAD, 10 runs (273 atoms): 1,223 to 1,454 s each on 16 vCPUs (AMD EPYC).", "r²SCAN relaxation of the stack in our DFT code, 10 runs (273 atoms): 373 to 966 s each on 16 vCPUs (AMD EPYC, Intel Xeon)."]}